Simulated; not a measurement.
{"material": "amorphous SiO₂/largely crystalline HfO₂ with an oxide layer of 75% Sr and 25% Al", "family": "dipole layers between amorphous silica and largely crystalline hafnia", "design": {"dopant": "Al", "codopant": "Sr", "share": 75}, "added_cations_1e14_per_cm2": {"Al": 1.81, "Sr": 5.44}, "method": "Learned potentials made this structure. NEP89 quenched the two films, and PET-MAD relaxed them, and then, with every mass set to 25 u, melted the middle of the stack at 5000 K, held it at 3200 K for 4.5 ps, cooled it to 1400 K in 9 ps and then to 100 K, and relaxed it. r²SCAN at 500 eV (PAW, Γ point, dipole correction) then relaxed it for up to 12 steps, towards 0.12 eV/Å. Atoms tagged 0 stayed where the potentials put them, and those tagged 2 moved as one body. The undoped stacks' and crystalline oxides' values were calculated beforehand in the DFT code, with the same PAW files. A threshold shift is the vacuum step of a blank, which is the same stack with a layer of HfO₂, less this stack's.", "check_against_measurements": "This method missed its check: for six elements, differences between mean shifts were 0.32 V off, where 0.25 was allowed and predicting no change gives 0.44. That supports a large change's direction, and not its size. The other quantities are unchecked. Measured with Al alone, in other stacks: +40 mV for each 10¹⁴/cm² (Suarez-Segovia et al., IEEE Electron Device Letters), and +0.12 V for 0.56 nm of its oxide (Zheng et al., IEEE Transactions on Electron Devices, 2022). Measured with Sr alone, in other stacks: the most negative of five caps of unknown dose (Kirsch et al., Applied Physics Letters, 2008), whose shifts were 0.25 to 0.6 V in size (Sivasubramani et al., VLSI Symposium 2007).", "limits": "There is no silicon channel, gate metal or fixed charge, and the layer was put at the interface by hand. The potentials have no explicit long-range electrostatics. PET-MAD's energies favour large dipoles more than r²SCAN's do, so it probably exaggerates differences between layers. The slab's free faces can set its gap. The melt's height is fixed by an assumed volume for each oxide, which the added thickness mostly repeats.", "note": "This is one small glass. Its step scatters from glass to glass by 0.6 to 1.2 V, depending on the layer, so only the mean of many is a prediction. A state's shares are as the DFT code divides it among the atoms, and another division would give other shares.", "zero_of_the_shifts": "The blank only adds HfO₂ to HfO₂, which should shift nothing, yet its vacuum step lies 0.26 ± 0.05 V from that of the stack with no layer, for an unknown cause. So the zero of these shifts is unsure by about that much, and those from the blank were mostly more negative than the measured ones.", "threshold_shift_of_all_cells_V": {"mean": -0.864, "standard_error": 0.083, "cells": 128, "mean_from_the_stack_with_no_layer": -0.599}, "r2SCAN": {"vacuum_step_hafnia_less_silica_eV": 0.125, "slab_gap_eV": 4.046, "highest_filled_state_shares": {"O": 0.95, "Si": 0.0, "Hf": 0.05, "Al": 0.0, "Sr": 0.0}, "lowest_empty_state_shares": {"O": 0.68, "Si": 0.25, "Hf": 0.02, "Al": 0.0, "Sr": 0.05}, "threshold_shift_V": -1.009, "largest_force_left_eV_per_angstrom": 0.099, "dopants": {"Al": {"effective_coordination_number": 3.96, "oxygen_bond_angstrom": 1.757, "share_of_its_oxygens_on_Si": 0.25, "share_of_its_oxygens_on_Hf": 0.75}, "Sr": {"effective_coordination_number": 5.0, "oxygen_bond_angstrom": 2.544, "share_of_its_oxygens_on_Si": 0.23, "share_of_its_oxygens_on_Hf": 0.77}}, "Si_O_Si_bridges": 43, "oxygens_on_one_Si": 9, "O_O_bonds": 0}, "structure_from_the_learned_potentials": {"cell_angstrom": [10.5, 10.5, 29.0], "elements": "O Si O O O O Si O O O Si O O Si O O Si Si Si O O Si O O O Si Si O Si O O O Si O O Si Si O O Si O Si O Si O O O O Si Si O O Si O O Si O O Si O O O O O O O Si O O O Si O O O Hf O O O O O Hf O O Hf O O Hf O O O Hf O O O Hf O O O Hf O Hf O O O O O O O O O O O Hf O O Hf Hf Hf O O Hf O O Hf Hf Hf Hf Hf Hf Hf O O O Hf Hf Hf O O O O O O Hf O O Al Sr Al O Sr O O Sr O O O O Sr Sr O Sr", "tags": "01001000101100110111010010110011010010011000100000010010000101110110111111221222111211221221211221211122211212222211212222212122211111112111121211111111111111111", "positions_angstrom": [[7.891, 5.193, 6.438], [9.218, 1.45, 10.857], [6.822, 0.282, 8.167], [1.609, 0.13, 8.118], [3.305, 9.653, 11.889], [0.536, 1.276, 5.996], [8.693, 3.921, 7.102], [8.406, 7.182, 8.139], [2.282, 1.022, 10.21], [0.491, 7.145, 8.031], [8.284, 5.014, 10.002], [7.872, 1.776, 9.97], [2.058, 3.404, 5.488], [9.74, 7.282, 9.078], [9.48, 6.152, 10.185], [6.778, 8.983, 10.344], [4.563, 2.6, 8.376], [6.026, 8.421, 14.653], [2.756, 5.145, 11.423], [6.711, 5.35, 9.708], [5.439, 8.671, 7.871], [9.744, 8.98, 11.476], [3.94, 5.146, 5.349], [1.858, 6.798, 5.758], [4.413, 4.949, 11.325], [4.308, 0.776, 6.048], [5.538, 5.916, 10.682], [4.56, 7.839, 15.146], [6.03, 9.64, 9.021], [7.02, 7.79, 5.965], [8.513, 8.028, 12.034], [3.554, 1.852, 12.451], [7.302, 1.797, 8.434], [9.98, 8.642, 9.887], [4.41, 7.724, 5.603], [0.564, 7.515, 6.435], [6.929, 8.166, 11.794], [9.622, 7.086, 5.807], [4.414, 2.258, 5.299], [3.035, 2.356, 11.083], [9.095, 10.447, 11.4], [1.221, 1.483, 8.92], [6.127, 2.892, 8.474], [3.434, 6.524, 6.085], [2.227, 5.642, 12.823], [3.928, 3.719, 7.422], [5.436, 10.142, 5.69], [4.317, 1.161, 7.639], [8.194, 6.815, 6.559], [3.628, 3.622, 5.833], [8.135, 2.38, 7.15], [2.356, 6.105, 10.13], [0.884, 2.815, 6.417], [3.536, 6.479, 7.695], [10.346, 1.631, 9.691], [1.424, 10.497, 6.496], [8.848, 4.271, 8.663], [2.868, 0.084, 5.76], [5.616, 8.594, 6.254], [9.375, 2.274, 12.197], [0.703, 9.109, 6.177], [6.319, 6.688, 11.862], [2.086, 3.661, 11.044], [4.748, 10.329, 9.817], [10.112, 3.799, 6.329], [4.134, 2.616, 9.908], [3.276, 7.07, 9.2], [1.507, 2.741, 7.933], [4.749, 7.065, 9.873], [0.444, 8.69, 12.442], [3.254, 9.847, 10.348], [2.772, 8.634, 9.37], [6.183, 8.942, 13.024], [3.077, 6.024, 20.082], [10.17, 0.692, 22.172], [8.422, 10.076, 21.885], [10.239, 0.88, 20.134], [6.67, 9.754, 23.696], [8.421, 7.352, 21.692], [8.418, 2.102, 21.685], [8.025, 5.659, 15.674], [3.144, 1.251, 19.991], [8.399, 0.58, 17.955], [4.919, 8.606, 23.274], [6.055, 4.948, 15.477], [7.364, 3.405, 19.359], [1.419, 8.608, 23.277], [1.418, 4.829, 21.887], [6.008, 9.093, 18.033], [4.919, 10.077, 21.882], [8.419, 3.353, 23.271], [4.714, 3.904, 19.042], [8.42, 4.827, 21.885], [8.756, 6.75, 17.516], [8.624, 4.916, 18.924], [3.17, 2.061, 23.641], [3.174, 7.312, 23.65], [8.42, 4.118, 14.318], [6.669, 5.941, 22.176], [0.192, 8.565, 19.063], [6.608, 0.353, 17.101], [9.995, 3.25, 19.104], [4.917, 4.829, 21.886], [6.666, 7.313, 23.644], [6.668, 2.061, 23.639], [3.051, 10.065, 16.481], [4.157, 2.828, 15.399], [4.916, 7.353, 21.69], [6.875, 6.052, 19.864], [4.917, 2.102, 21.685], [10.166, 2.06, 23.644], [1.419, 10.078, 21.884], [3.169, 0.692, 22.17], [1.416, 7.355, 21.695], [10.134, 5.938, 20.013], [8.486, 1.797, 19.584], [8.421, 8.605, 23.276], [2.844, 1.721, 16.538], [3.168, 9.754, 23.697], [1.416, 2.105, 21.687], [4.918, 3.353, 23.271], [10.171, 9.752, 23.7], [10.167, 7.31, 23.653], [1.279, 2.172, 19.437], [10.169, 5.943, 22.179], [1.297, 9.505, 17.689], [1.418, 3.356, 23.273], [6.671, 0.69, 22.169], [3.168, 5.944, 22.178], [4.35, 8.527, 17.163], [1.154, 6.326, 17.532], [4.953, 1.301, 17.677], [6.62, 0.882, 20.03], [6.072, 3.086, 14.938], [4.923, 5.763, 19.344], [4.95, 2.051, 19.55], [6.668, 4.502, 23.699], [0.422, 8.692, 16.146], [8.326, 4.483, 11.484], [4.582, 6.546, 17.588], [2.291, 3.068, 17.907], [10.168, 4.501, 23.701], [1.334, 6.924, 19.406], [3.167, 4.502, 23.701], [1.433, 1.563, 15.235], [8.14, 3.369, 12.783], [5.544, 0.686, 12.188], [10.336, 7.066, 16.624], [2.801, 8.4, 18.496], [3.604, 5.379, 15.614], [6.067, 9.852, 15.428], [7.235, 1.834, 15.86], [9.718, 2.335, 16.208], [7.226, 7.419, 14.928], [8.516, 4.275, 17.057], [1.044, 0.936, 17.863], [6.544, 2.672, 13.031], [8.19, 8.383, 19.397], [10.344, 6.168, 12.854], [9.914, 6.241, 15.141], [1.898, 9.942, 13.985]]}, "structure_after_r2SCAN": {"cell_angstrom": [10.5, 10.5, 29.0], "elements": "O Si O O O O Si O O O Si O O Si O O Si Si Si O O Si O O O Si Si O Si O O O Si O O Si Si O O Si O Si O Si O O O O Si Si O O Si O O Si O O Si O O O O O O O Si O O O Si O O O Hf O O O O O Hf O O Hf O O Hf O O O Hf O O O Hf O O O Hf O Hf O O O O O O O O O O O Hf O O Hf Hf Hf O O Hf O O Hf Hf Hf Hf Hf Hf Hf O O O Hf Hf Hf O O O O O O Hf O O Al Sr Al O Sr O O Sr O O O O Sr Sr O Sr", "tags": "01001000101100110111010010110011010010011000100000010010000101110110111111221222111211221221211221211122211212222211212222212122211111112111121211111111111111111", "positions_angstrom": [[7.891, 5.193, 6.438], [9.213, 1.484, 10.859], [6.822, 0.282, 8.167], [1.609, 0.13, 8.118], [3.345, 9.62, 11.901], [0.536, 1.276, 5.996], [8.693, 3.921, 7.102], [8.406, 7.182, 8.139], [2.295, 1.016, 10.2], [0.491, 7.145, 8.031], [8.292, 5.042, 9.974], [7.883, 1.82, 9.96], [2.058, 3.404, 5.488], [9.74, 7.282, 9.078], [9.518, 6.146, 10.163], [6.85, 8.913, 10.23], [4.563, 2.6, 8.376], [6.397, 8.768, 14.556], [2.762, 5.138, 11.354], [6.726, 5.399, 9.687], [5.439, 8.671, 7.871], [9.757, 9.03, 11.424], [3.94, 5.146, 5.349], [1.858, 6.798, 5.758], [4.422, 4.948, 11.259], [4.308, 0.776, 6.048], [5.548, 5.942, 10.675], [4.959, 8.294, 15.151], [6.03, 9.64, 9.021], [7.02, 7.79, 5.965], [8.574, 8.006, 11.946], [3.547, 1.814, 12.438], [7.302, 1.797, 8.434], [9.99, 8.669, 9.837], [4.41, 7.724, 5.603], [0.564, 7.515, 6.435], [6.992, 8.175, 11.703], [9.622, 7.086, 5.807], [4.414, 2.258, 5.299], [3.048, 2.334, 11.069], [9.04, 10.469, 11.353], [1.221, 1.483, 8.92], [6.127, 2.892, 8.474], [3.434, 6.524, 6.085], [2.202, 5.679, 12.704], [3.928, 3.719, 7.422], [5.436, 10.142, 5.69], [4.317, 1.161, 7.639], [8.194, 6.815, 6.559], [3.628, 3.622, 5.833], [8.135, 2.38, 7.15], [2.355, 6.078, 10.047], [0.884, 2.815, 6.417], [3.536, 6.479, 7.695], [10.357, 1.643, 9.702], [1.424, 10.497, 6.496], [8.848, 4.271, 8.663], [2.868, 0.084, 5.76], [5.616, 8.594, 6.254], [9.398, 2.282, 12.218], [0.703, 9.109, 6.177], [6.336, 6.716, 11.852], [2.107, 3.64, 11.005], [4.79, 10.331, 9.851], [10.112, 3.799, 6.329], [4.15, 2.601, 9.905], [3.286, 7.084, 9.194], [1.507, 2.741, 7.933], [4.752, 7.092, 9.872], [0.48, 8.816, 12.373], [3.307, 9.834, 10.37], [2.798, 8.652, 9.362], [6.329, 9.054, 12.887], [3.555, 6.38, 19.89], [10.7, 1.087, 21.963], [8.953, 10.47, 21.676], [10.755, 1.274, 19.922], [7.201, 10.148, 23.488], [8.951, 7.747, 21.484], [8.948, 2.497, 21.477], [8.335, 6.004, 15.63], [3.698, 1.798, 19.714], [8.912, 0.962, 17.715], [5.45, 9.001, 23.065], [6.374, 5.289, 15.598], [7.699, 3.711, 19.268], [1.949, 9.003, 23.069], [1.949, 5.224, 21.679], [6.491, 9.491, 17.755], [5.449, 10.472, 21.673], [8.949, 3.748, 23.063], [5.116, 4.353, 18.64], [8.95, 5.222, 21.676], [9.204, 7.062, 17.436], [9.055, 5.266, 18.839], [3.701, 2.456, 23.432], [3.704, 7.707, 23.441], [8.66, 4.496, 14.18], [7.2, 6.336, 21.967], [0.593, 8.904, 18.906], [7.132, 0.717, 16.826], [10.413, 3.629, 18.938], [5.447, 5.223, 21.677], [7.196, 7.708, 23.436], [7.199, 2.456, 23.43], [3.428, 10.405, 16.34], [4.423, 3.114, 15.294], [5.446, 7.748, 21.481], [7.401, 6.419, 19.724], [5.447, 2.497, 21.476], [10.696, 2.455, 23.435], [1.949, 10.472, 21.676], [3.699, 1.087, 21.961], [1.946, 7.75, 21.486], [10.642, 6.283, 19.829], [8.972, 2.14, 19.387], [8.951, 9.0, 23.067], [3.089, 1.97, 16.296], [3.698, 10.149, 23.489], [1.946, 2.5, 21.479], [5.448, 3.748, 23.062], [10.701, 10.147, 23.492], [10.697, 7.705, 23.445], [1.771, 2.57, 19.248], [10.699, 6.338, 21.97], [1.67, 9.842, 17.537], [1.948, 3.75, 23.065], [7.201, 1.085, 21.961], [3.698, 6.338, 21.969], [4.755, 8.91, 17.084], [1.656, 6.653, 17.378], [5.573, 1.739, 17.476], [7.152, 1.2, 19.839], [6.334, 3.465, 14.983], [5.44, 6.126, 19.277], [5.588, 2.544, 19.312], [7.199, 4.896, 23.49], [0.81, 8.969, 16.004], [8.374, 4.472, 11.417], [5.072, 7.006, 17.61], [2.574, 3.495, 17.564], [10.699, 4.895, 23.492], [1.812, 7.316, 19.276], [3.698, 4.896, 23.492], [1.671, 1.791, 15.042], [8.277, 3.501, 12.806], [5.65, 0.866, 12.472], [10.766, 7.333, 16.502], [3.175, 8.799, 18.404], [3.73, 5.361, 16.374], [6.582, 10.314, 15.06], [7.703, 2.231, 15.639], [10.099, 2.773, 16.05], [7.603, 7.776, 14.857], [8.832, 4.604, 16.995], [1.53, 1.282, 17.726], [6.643, 2.95, 13.074], [8.632, 8.784, 19.215], [10.422, 6.228, 12.788], [10.266, 6.46, 15.09], [1.966, 10.049, 13.878]]}, "run_times": ["melt and quench of 2 cells with the learned potential PET-MAD, 64 runs (161 atoms): 2,512 to 5,317 s each on 4 vCPUs (AMD EPYC, Intel Xeon).", "r²SCAN relaxation, 128 runs (161 atoms): 124 to 1,238 s each on 16 vCPUs (AMD EPYC, Intel Xeon).", "HSE06 single point, 4 runs (161 atoms): 548 to 778 s each on 16 vCPUs (AMD EPYC, Intel Xeon)."]}